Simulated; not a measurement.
{"formula": "BaIr2O6", "space_group": "R3", "property": "phonon spectrum", "method": {"name": "harmonic phonons by finite displacements in r²SCAN", "program": "The DFT code for the forces and phonopy 4.13 for the interpolation, with our own scripts for the force constants and sums", "known_error": "In our tests on crystals that r²SCAN makes magnetic metals, the highest optical frequency at Γ, without any longitudinal shift, was typically 4% from the measured one and at worst 19% (12 crystals), but it gave a stable ferromagnet (hcp Co) a large imaginary mode in two programs."}, "notes": ["The force constants are from frozen waves at 4 distinct wavevectors, on a superlattice that is at least 16 Å across.", "The electrons are smeared by 0.15 eV, which weakens any anomaly that comes from the Fermi surface.", "The sums over the modes are given whether or not the crystal survives to each temperature, and leave out anharmonicity, thermal expansion, the electrons' part and the spins' part.", "The k-points can move a metal's low modes far: in our tests a denser mesh raised one by half in one metal, and made a large imaginary one real in another.", "The spectrum is that of this magnetic state, and weak moments that the real metal lacks could hide an instability.", "An instability that the Fermi surface causes between the calculated wavevectors could be missed, as could a weak one to a uniform strain.", "The Debye temperature is that of a Debye spectrum with the same mean frequency, and can lie far from the usual one, which rests on the sound waves.", "The dispersion's lines are in the reciprocal axes of the conventional cell, and run from Γ up to the wave that doubles the primitive cell. A point with * is interpolated, which is least sure for the lowest branches, and can make a real mode imaginary.", "Wavevectors q are in the reciprocal axes of the conventional cell. After ≡ comes the shortest equivalent one.", "The values leave out spin–orbit coupling.", "The remaining notes are on the crystal's structure and ground state.", "Without a U, r²SCAN can turn an insulating oxide or halide with moments into a metal.", "The magnetic orders were compared without spin–orbit coupling, which is strong on Ir, and can change which is lowest.", "r²SCAN can give a metal moments that are too large, or that the real one lacks, and can choose the wrong order."], "caution": "Some of these results are doubtful; see the notes after them.", "structure": {"cell": {"a": 13.362, "c": 8.107}, "sites": [["Ba", "9b", 0.089, 0.5469, 0], ["Ir", "9b", 0.0569, 0.6059, 0.5564], ["Ir", "9b", 0.1168, 0.389, 0.6781], ["O", "9b", 0.0018, 0.6401, 0.7638], ["O", "9b", 0.0065, 0.3491, 0.1586], ["O", "9b", 0.0783, 0.2079, 0.0207], ["O", "9b", 0.0876, 0.5448, 0.3555], ["O", "9b", 0.1973, 0.7504, 0.5379], ["O", "9b", 0.2116, 0.7871, 0.8811]], "relaxed_in": "r²SCAN", "starting_structure": "a calculated one from the Materials Project"}, "values": {"has_imaginary_modes": false, "highest_frequency_cm-1": 705, "optical_frequencies_at_gamma_cm-1": [56, 56, 65, 88, 89, 89, 103, 103, 107, 114, 117, 117, 137, 137, 146, 160, 164, 164, 164, 173, 173, 180, 220, 220, 230, 235, 235, 256, 273, 273, 275, 302, 328, 328, 335, 335, 338, 351, 351, 363, 363, 365, 403, 403, 408, 423, 423, 447, 453, 459, 459, 470, 470, 473, 515, 518, 518, 531, 533, 533, 544, 544, 560, 569, 569, 570, 603, 624, 624, 654, 658, 658, 665, 673, 673, 697, 697, 702], "frequencies_at_zone_boundary_cm-1": {"q = (0, 1/2, 1) ≡ (1/2, 1/2, 0)": [42, 50, 51, 54, 64, 75, 83, 87, 91, 99, 100, 104, 108, 120, 124, 125, 135, 142, 156, 162, 166, 169, 171, 182, 204, 208, 216, 220, 229, 235, 263, 289, 296, 301, 302, 307, 323, 325, 329, 337, 341, 348, 362, 372, 376, 401, 411, 416, 422, 432, 434, 442, 444, 457, 468, 476, 479, 509, 513, 516, 529, 533, 538, 546, 550, 556, 565, 574, 581, 610, 623, 626, 654, 659, 664, 670, 675, 679, 693, 695, 700], "q = (1/2, 0, 1/2)": [45, 52, 55, 59, 62, 67, 79, 87, 91, 96, 105, 108, 112, 115, 122, 126, 135, 140, 159, 161, 165, 170, 175, 180, 205, 209, 215, 221, 230, 234, 278, 288, 289, 295, 304, 312, 314, 323, 331, 336, 348, 356, 360, 371, 378, 398, 407, 412, 423, 428, 440, 441, 446, 457, 472, 473, 480, 512, 515, 517, 529, 534, 544, 548, 551, 552, 559, 574, 586, 610, 616, 629, 655, 657, 664, 672, 673, 679, 692, 695, 698], "q = (0, 0, 3/2) ≡ (0, 1, 1/2)": [49, 49, 63, 63, 67, 68, 83, 87, 87, 96, 106, 106, 109, 117, 117, 139, 141, 141, 160, 160, 168, 168, 168, 176, 201, 201, 215, 237, 237, 250, 273, 273, 278, 292, 292, 299, 299, 334, 339, 339, 344, 362, 367, 379, 379, 403, 403, 408, 434, 434, 443, 452, 452, 458, 474, 475, 475, 514, 514, 516, 533, 533, 542, 543, 552, 552, 564, 569, 569, 612, 612, 630, 653, 653, 662, 667, 667, 679, 694, 705, 705]}, "dispersion_cm-1": {"(ζ, 0, 0)": {"ζ = 0": [0, 0, 0, 56, 56, 65, 88, 89, 89, 103, 103, 107, 114, 117, 117, 137, 137, 146, 160, 163, 164, 164, 173, 173, 180, 221, 221, 230, 235, 235, 256, 273, 273, 275, 302, 328, 328, 335, 335, 338, 351, 351, 363, 363, 365, 403, 403, 408, 423, 423, 447, 453, 459, 459, 470, 470, 473, 515, 518, 518, 531, 533, 533, 544, 544, 560, 569, 569, 570, 603, 624, 624, 654, 658, 658, 665, 673, 673, 697, 697, 702], "ζ = 3/4*": [47, 48, 54, 59, 64, 75, 76, 87, 93, 96, 100, 102, 110, 119, 122, 128, 136, 137, 159, 162, 165, 168, 174, 182, 203, 209, 215, 220, 229, 236, 267, 286, 294, 298, 303, 311, 321, 327, 330, 334, 339, 353, 362, 370, 372, 406, 409, 416, 425, 433, 436, 439, 445, 455, 468, 475, 477, 510, 513, 515, 530, 533, 538, 547, 549, 555, 566, 571, 581, 610, 620, 627, 654, 661, 664, 669, 676, 678, 692, 696, 699], "ζ = 3/2": [42, 50, 51, 54, 64, 75, 83, 87, 91, 99, 100, 104, 108, 120, 124, 125, 135, 142, 156, 162, 166, 169, 171, 182, 204, 208, 216, 220, 229, 235, 263, 289, 296, 301, 302, 307, 323, 325, 329, 337, 341, 348, 362, 372, 376, 401, 411, 416, 422, 432, 434, 442, 444, 457, 468, 476, 479, 509, 513, 516, 529, 533, 538, 546, 550, 556, 565, 574, 581, 610, 623, 626, 654, 659, 664, 670, 675, 679, 693, 695, 700]}, "(ζ, ζ, 0)": {"ζ = 0": [0, 0, 0, 56, 56, 65, 88, 89, 89, 103, 103, 107, 114, 117, 117, 137, 137, 146, 160, 163, 164, 164, 173, 173, 180, 221, 221, 230, 235, 235, 256, 273, 273, 275, 302, 328, 328, 335, 335, 338, 351, 351, 363, 363, 365, 403, 403, 408, 423, 423, 447, 453, 459, 459, 470, 470, 473, 515, 518, 518, 531, 533, 533, 544, 544, 560, 569, 569, 570, 603, 624, 624, 654, 658, 658, 665, 673, 673, 697, 697, 702], "ζ = 1/3*": [33, 43, 52, 54, 59, 76, 82, 87, 93, 95, 101, 104, 109, 119, 126, 129, 135, 141, 156, 161, 166, 169, 172, 179, 199, 210, 218, 224, 230, 235, 262, 283, 289, 292, 303, 313, 324, 329, 331, 339, 342, 349, 362, 369, 373, 402, 408, 414, 428, 431, 436, 440, 447, 457, 469, 475, 478, 510, 514, 516, 529, 533, 538, 546, 549, 556, 565, 572, 579, 608, 623, 625, 654, 659, 663, 669, 675, 677, 694, 696, 700], "ζ = 1/2": [42, 50, 51, 54, 64, 75, 83, 87, 91, 99, 100, 104, 108, 120, 124, 125, 135, 142, 156, 162, 166, 169, 171, 182, 204, 208, 216, 220, 229, 235, 263, 289, 296, 301, 302, 307, 323, 325, 329, 337, 341, 348, 362, 372, 376, 401, 411, 416, 422, 432, 434, 442, 444, 457, 468, 476, 479, 509, 513, 516, 529, 533, 538, 546, 550, 556, 565, 574, 581, 610, 623, 626, 654, 659, 664, 670, 675, 679, 693, 695, 700]}, "(0, 0, ζ)": {"ζ = 0": [0, 0, 0, 56, 56, 65, 88, 89, 89, 103, 103, 107, 114, 117, 117, 137, 137, 146, 160, 163, 164, 164, 173, 173, 180, 221, 221, 230, 235, 235, 256, 273, 273, 275, 302, 328, 328, 335, 335, 338, 351, 351, 363, 363, 365, 403, 403, 408, 423, 423, 447, 453, 459, 459, 470, 470, 473, 515, 518, 518, 531, 533, 533, 544, 544, 560, 569, 569, 570, 603, 624, 624, 654, 658, 658, 665, 673, 673, 697, 697, 702], "ζ = 3/4*": [51, 51, 55, 62, 64, 73, 79, 85, 96, 98, 101, 108, 112, 115, 117, 128, 129, 132, 161, 164, 165, 171, 173, 184, 207, 212, 215, 223, 223, 224, 280, 293, 302, 304, 306, 308, 323, 324, 327, 334, 339, 343, 360, 370, 378, 406, 411, 412, 423, 427, 428, 440, 443, 450, 470, 475, 477, 512, 512, 514, 532, 535, 541, 549, 550, 553, 564, 571, 592, 613, 620, 625, 655, 661, 669, 671, 674, 681, 692, 694, 694], "ζ = 3/2": [49, 49, 63, 63, 67, 68, 83, 87, 87, 96, 106, 106, 109, 117, 117, 139, 141, 141, 160, 160, 168, 168, 168, 176, 201, 201, 215, 237, 237, 250, 273, 273, 278, 292, 292, 299, 299, 334, 339, 339, 344, 362, 367, 379, 379, 403, 403, 408, 434, 434, 443, 452, 452, 458, 474, 475, 475, 514, 514, 516, 533, 533, 542, 543, 552, 552, 564, 569, 569, 612, 612, 630, 653, 653, 662, 667, 667, 679, 694, 705, 705]}}, "density_of_states": {"bin_width_cm-1": 40, "percent_of_modes": [1, 7, 10, 6, 7, 7, 2, 7, 7, 4, 7, 7, 4, 7, 4, 4, 7, 4]}, "mean_frequency_cm-1": 353, "mean_frequency_by_element_cm-1": {"Ba": 91, "Ir": 195, "O": 449}, "debye_temperature_of_the_mean_frequency_K": 677, "widest_gap_cm-1": 29, "branch_groups": [{"branches": 18, "range_cm-1": [0, 146], "kinetic_energy_percent": {"Ba": 47, "Ir": 42, "O": 11}}, {"branches": 27, "range_cm-1": [155, 385], "kinetic_energy_percent": {"O": 65, "Ir": 33}}, {"branches": 12, "range_cm-1": [397, 480], "kinetic_energy_percent": {"O": 94}}, {"branches": 3, "range_cm-1": [509, 519], "kinetic_energy_percent": {"O": 98}}, {"branches": 9, "range_cm-1": [528, 592], "kinetic_energy_percent": {"O": 94}}, {"branches": 3, "range_cm-1": [603, 630], "kinetic_energy_percent": {"O": 97}}, {"branches": 6, "range_cm-1": [653, 681], "kinetic_energy_percent": {"O": 97}}, {"branches": 3, "range_cm-1": [692, 705], "kinetic_energy_percent": {"O": 98}}], "zero_point_energy_meV_per_atom": 65.6, "vibrational_free_energy_meV_per_atom": {"50 K": 65, "100 K": 63, "200 K": 53, "298 K": 35, "600 K": -56, "1000 K": -232}, "vibrational_entropy_J_per_K_mol_atoms": {"50 K": 2.1, "100 K": 6.1, "200 K": 14.0, "298 K": 20.9, "600 K": 35.8, "1000 K": 48.0}, "isochoric_heat_capacity_J_per_K_mol_atoms": {"50 K": 3.8, "100 K": 8.2, "200 K": 15.1, "298 K": 19.1, "600 K": 23.1, "1000 K": 24.3}, "isochoric_specific_heat_at_298_K_J_per_g_K": 0.278, "mean_on_site_force_constant_N_per_m": {"Ba": 84, "Ir": 625, "O": 214}, "rms_displacement_along_one_axis_at_298_K_Å": {"Ba": 0.103, "Ir": 0.06, "O": 0.083}, "rms_displacement_along_one_axis_at_0_K_Å": {"Ba": 0.04, "Ir": 0.026, "O": 0.054}, "rms_displacement_by_axis_at_298_K_Å": {"Ba": {"c": 0.089, "perpendicular to c": 0.11}, "Ir": {"c": 0.059, "perpendicular to c": 0.06}, "O": {"c": 0.083, "perpendicular to c": 0.084}}}, "ground_state": {"method": "r²SCAN", "program": "dft", "energy_above_hull_meV_per_atom": 44, "magnetic_order": "antiferromagnetic"}, "notes_on_the_results": {"notes": ["The zone's boundary is listed only where a wave doubles the cell. The softest mode there has 51% of its kinetic energy on Ir, 35% on Ba and 14% on O, and moves the atoms mostly perpendicular to c. Ba moves furthest.", "It's calculated as a metal, without LO–TO splitting, so if the real crystal has a gap, the top of each band of modes may be too low.", "The forces are those of its calculated antiferromagnetic order at 0 K.", "The remaining notes are on the crystal's structure and ground state.", "Another structure of this formula, one from OQMD in space group P-31m, lies 23 meV per atom below the crystal.", "Spin–orbit coupling takes the ground state's density of states at the Fermi level from 0.29 to 0.44 per eV per atom.", "By the formula's charges, its Ir has four 5d electrons, and in an octahedron spin–orbit coupling usually leaves such an ion with no moment (J = 0). So the real crystal may well have no moments on Ir, and no order of them. In our tests K₂OsBr₆ and Ba₂YIrO₆ kept their moments even with the coupling, though both are really non-magnetic (Warzanowski et al., doi:10.1103/PhysRevB.108.125120, 2023; and Hammerath et al., arXiv:1707.06027, 2017).", "Spin–orbit coupling takes the ground state's largest spin moment from 0.44 to 0.28 μB."]}, "run_times": {"this_property": ["r²SCAN single point, 244 runs (spin-polarised): from 72 s (54 atoms, 4×4×4 k-mesh) to 7.0 min (108 atoms, 32 k-points) on 16 vCPUs (AMD EPYC), summing to 17 h.", "phonopy, phonon spectrum and thermal properties from given force constants (27 atoms): 2 s on 4 vCPUs (AMD EPYC).", "phonopy, phonon density of states from given force constants (27 atoms): 1 s on 4 vCPUs (AMD EPYC).", "phonopy, phonon dispersion from given force constants (27 atoms): 2 s on 4 vCPUs (AMD EPYC).", "Together these used 267 vCPU-hours."]}}